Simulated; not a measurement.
{"formula": "FeCo3", "space_group": "P4/nmm", "property": "electric field gradients and quadrupole couplings", "method": {"name": "r²SCAN", "program": "dft", "known_error": "In our tests on 74 crystals, none a known magnet or with a U, 83 quadrupole couplings lay typically 10% from the measured ones, but small ones can be far off, and in four salts with nearly degenerate d orbitals Fe's Mössbauer splittings were mostly 1.6 to 3 times too large."}, "notes": ["The gradients are for atoms at rest. Vzz is the tensor's principal value of largest size. A coupling is the size of eQVzz/h, for the isotope's tabulated quadrupole moment Q (Stone, IAEA, INDC(NDS)-0833, 2021). A site's number counts its element's sites in the structure's order.", "The gradients are those of the magnetic state, whose order, uneven filling of the orbitals or slight distortion can give a site a gradient or an asymmetry that the structure's symmetry forbids. Where it makes a site's atoms differ, the largest is given. An NQR line leaves out the hyperfine field of that order, which would split it.", "The remaining notes are on the crystal's structure and ground state.", "r²SCAN puts the magnetic metals Cr, Fe and Co too low in energy beside many of their compounds, so one that has been made can seem unstable, most of all where that element is among its competing phases.", "r²SCAN can give a metal moments that are too large, or that the real one lacks, and can choose the wrong order."], "caution": "Some of these results are doubtful; see the notes after them.", "values": {"sites": {"Fe": {"Vzz_1e21_V_per_m2": 0.43, "asymmetry": 0.0}, "Co1": {"Vzz_1e21_V_per_m2": -0.84, "asymmetry": 0.0, "Vzz_axis": "along c", "isotope": "59Co", "quadrupole_coupling_size_MHz": 8.57, "highest_NQR_line_MHz": 1.84}, "Co2": {"Vzz_1e21_V_per_m2": 0.44, "asymmetry": 0.0, "Vzz_axis": "along c", "isotope": "59Co", "quadrupole_coupling_size_MHz": 4.49, "highest_NQR_line_MHz": 0.962}, "Co3": {"Vzz_1e21_V_per_m2": 0.75, "asymmetry": 0.0, "Vzz_axis": "along c", "isotope": "59Co", "quadrupole_coupling_size_MHz": 7.57, "highest_NQR_line_MHz": 1.62}}}, "structure": {"origin_choice": 2, "cell": {"a": 2.813, "c": 11.301}, "sites": [["Fe", "2c", 0.25, 0.25, 0.1879], ["Co", "2c", 0.25, 0.25, 0.4399], ["Co", "2c", 0.25, 0.25, 0.6863], ["Co", "2c", 0.25, 0.25, 0.9364]], "relaxed_in": "r²SCAN", "starting_structure": "a calculated one from the Alexandria database"}, "ground_state": {"method": "r²SCAN", "program": "dft", "energy_above_hull_meV_per_atom": 6, "magnetic_order": "ferromagnetic"}, "notes_on_the_results": {"notes": ["By Löwdin's projections, Co1's d orbitals hold 7.71 electrons, and dxy + dx²−y² − (dxz + dyz)/2 − dz² is −0.03, with z along the axis of Vzz; Co2's d orbitals hold 7.76 electrons, and dxy + dx²−y² − (dxz + dyz)/2 − dz² is +0.02, with z along the axis of Vzz; Co3's d orbitals hold 7.75 electrons, and dxy + dx²−y² − (dxz + dyz)/2 − dz² is +0.02, with z along the axis of Vzz. These counts move charge from anions to cations, so they compare only between sites with like neighbours, and to about 0.03 electron. A positive imbalance makes Vzz more positive, but uneven p orbitals, which aren't counted, often outweigh it.", "At Fe, a coarser mesh of k-points may change the gradient by up to a quarter, or by 0.04 × 10²¹ V/m² where it is small."]}, "run_times": {"this_property": ["r²SCAN single point with electric field gradients, 2 runs (8 atoms, spin-polarised): 58 s (2,048 k-points) and 93 s (4,410 k-points) on 16 vCPUs (AMD EPYC).", "r²SCAN single point (8 atoms, 972 k-points, spin-polarised): 1.7 min on 4 vCPUs (AMD EPYC).", "Together these used 47 vCPU-minutes."]}}